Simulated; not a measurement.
{"series": "Ions by the loss of F from ZrF2X2, in the gas", "what_changes": "the ligand X", "about": "These values are gathered from the members' own records, and the series may have further members that aren't given here. A pair of members is compared in the methods that have both. The methods disagree on it if two put it in opposite orders, each by more than any stated margin, and it's otherwise too close to tell if one is within that margin. Signs are counted likewise. A percentage is null where the mean size is within the margin. Agreement between methods doesn't show that they're right.", "quantities": [{"quantity": "the threshold at 0 K of dissociative attachment, with the electron on what is lost, in eV", "methods_and_checks": ["A threshold is the least energy that an electron has to bring for the parts at rest, with no barrier or resonance calculated, and a negative one means that the step gives out energy. Single points in PySCF, in a triple-zeta basis with diffuse functions (quadruple zeta for CCSD(T)), on ωB97X-D3(BJ) structures, with a shared spin–orbit shift and, unless the value is vertical, zero-point energy. A member may never have been made. Each ion has the lowest form that any start reached. Other isomers weren't searched for, and may lie lower. Thresholds of attachment aren't checked against measurements."], "members": [{"member": "e⁻ + ZrH2F2 → ZrH2F + F⁻ (X = H)", "ωB97M-V": 3.57, "PBE0-D3(BJ)": 3.55, "r²SCAN-D4": 3.62, "B2GP-PLYP-D3(BJ)": 3.56, "CCSD(T)": 3.62}, {"member": "e⁻ + ZrF2Cl2 → ZrFCl2 + F⁻ (X = Cl)", "ωB97M-V": 3.21, "PBE0-D3(BJ)": 3.21, "r²SCAN-D4": 3.3, "B2GP-PLYP-D3(BJ)": 3.2, "CCSD(T)": 3.25}, {"member": "e⁻ + ZrF2(NMe2)2 → ZrF(NMe2)2 + F⁻ (X = NMe2, dimethylamido)", "ωB97M-V": 3.4, "PBE0-D3(BJ)": 3.32, "r²SCAN-D4": 3.36, "B2GP-PLYP-D3(BJ)": 3.36}, {"member": "e⁻ + ZrF2(OH)2 → ZrF(OH)2 + F⁻ (X = OH, hydroxo)", "ωB97M-V": 3.37, "PBE0-D3(BJ)": 3.34, "r²SCAN-D4": 3.39, "B2GP-PLYP-D3(BJ)": 3.34, "CCSD(T)": 3.38}], "agreement": {"margin": 0.05, "all methods": {"on_each_member's_sign": {"agree": 4, "disagree": 0}, "on_each_pair's_order": {"agree": 5, "disagree": 0, "too_close_to_tell": 1}}, "PBE0-D3(BJ) against ωB97M-V": {"on_each_member's_sign": {"agree": 4, "disagree": 0}, "on_each_pair's_order": {"agree": 5, "disagree": 0, "too_close_to_tell": 1}, "mean_difference": -0.0325, "mean_absolute_difference_as_percent_of_the_mean_size": 1.0, "mean_absolute_difference_in_changes_between_members_as_percent_of_their_mean_size": 22.5}, "r²SCAN-D4 against ωB97M-V": {"on_each_member's_sign": {"agree": 4, "disagree": 0}, "on_each_pair's_order": {"agree": 5, "disagree": 0, "too_close_to_tell": 1}, "mean_difference": 0.03, "mean_absolute_difference_as_percent_of_the_mean_size": 1.5, "mean_absolute_difference_in_changes_between_members_as_percent_of_their_mean_size": 37.8}, "B2GP-PLYP-D3(BJ) against ωB97M-V": {"on_each_member's_sign": {"agree": 4, "disagree": 0}, "on_each_pair's_order": {"agree": 5, "disagree": 0, "too_close_to_tell": 1}, "mean_difference": -0.0225, "mean_absolute_difference_as_percent_of_the_mean_size": 0.7, "mean_absolute_difference_in_changes_between_members_as_percent_of_their_mean_size": 9.9}, "CCSD(T) against ωB97M-V": {"on_each_member's_sign": {"agree": 3, "disagree": 0}, "on_each_pair's_order": {"agree": 3, "disagree": 0}, "mean_difference": 0.0333, "mean_absolute_difference_as_percent_of_the_mean_size": 1.0, "mean_absolute_difference_in_changes_between_members_as_percent_of_their_mean_size": 11.1}}}, {"quantity": "the threshold at 0 K of dissociative ionisation, in eV", "methods_and_checks": ["A threshold is the least energy that an electron has to bring for the parts at rest, with no barrier or resonance calculated, and a negative one means that the step gives out energy. Single points in PySCF, in a triple-zeta basis with diffuse functions (quadruple zeta for CCSD(T)), on ωB97X-D3(BJ) structures, with a shared spin–orbit shift and, unless the value is vertical, zero-point energy. A member may never have been made. Each ion has the lowest form that any start reached. Other isomers weren't searched for, and may lie lower. The check that follows covers only the members that are marked as within it. On 16 measured thresholds of dissociative ionisation (of halomethanes, three hydrides and three carbonyls), ωB97M-V is off by a mean of 0.25 eV (2.1%), which passes the limit of 3% that was set beforehand, as do its trends."], "members": [{"member": "e⁻ + ZrH2F2 → ZrH2F⁺ + F + 2 e⁻ (X = H)", "ωB97M-V": 14.41, "PBE0-D3(BJ)": 14.31, "r²SCAN-D4": 14.45, "B2GP-PLYP-D3(BJ)": 14.46, "CCSD(T)": 14.49}, {"member": "e⁻ + ZrF2Cl2 → ZrFCl2⁺ + F + 2 e⁻ (X = Cl)", "ωB97M-V": 14.45, "PBE0-D3(BJ)": 14.3, "r²SCAN-D4": 14.4, "B2GP-PLYP-D3(BJ)": 14.45, "CCSD(T)": 14.52}, {"member": "e⁻ + ZrF2(NMe2)2 → ZrF(NMe2)2⁺ + F + 2 e⁻ (X = NMe2, dimethylamido)", "ωB97M-V": 12.57, "PBE0-D3(BJ)": 12.37, "r²SCAN-D4": 12.49, "B2GP-PLYP-D3(BJ)": 12.5}, {"member": "e⁻ + ZrF2(OH)2 → ZrF(OH)2⁺ + F + 2 e⁻ (X = OH, hydroxo)", "ωB97M-V": 13.5, "PBE0-D3(BJ)": 13.36, "r²SCAN-D4": 13.47, "B2GP-PLYP-D3(BJ)": 13.52, "CCSD(T)": 13.58}], "agreement": {"margin": 0.05, "all methods": {"on_each_member's_sign": {"agree": 4, "disagree": 0}, "on_each_pair's_order": {"agree": 5, "disagree": 0, "too_close_to_tell": 1}}, "PBE0-D3(BJ) against ωB97M-V": {"on_each_member's_sign": {"agree": 4, "disagree": 0}, "on_each_pair's_order": {"agree": 5, "disagree": 0, "too_close_to_tell": 1}, "mean_difference": -0.147, "mean_absolute_difference_as_percent_of_the_mean_size": 1.1, "mean_absolute_difference_in_changes_between_members_as_percent_of_their_mean_size": 4.7}, "r²SCAN-D4 against ωB97M-V": {"on_each_member's_sign": {"agree": 4, "disagree": 0}, "on_each_pair's_order": {"agree": 5, "disagree": 0, "too_close_to_tell": 1}, "mean_difference": -0.03, "mean_absolute_difference_as_percent_of_the_mean_size": 0.4, "mean_absolute_difference_in_changes_between_members_as_percent_of_their_mean_size": 5.8}, "B2GP-PLYP-D3(BJ) against ωB97M-V": {"on_each_member's_sign": {"agree": 4, "disagree": 0}, "on_each_pair's_order": {"agree": 5, "disagree": 0, "too_close_to_tell": 1}, "mean_difference": 0.0, "mean_absolute_difference_as_percent_of_the_mean_size": 0.3, "mean_absolute_difference_in_changes_between_members_as_percent_of_their_mean_size": 5.8}, "CCSD(T) against ωB97M-V": {"on_each_member's_sign": {"agree": 3, "disagree": 0}, "on_each_pair's_order": {"agree": 2, "disagree": 0, "too_close_to_tell": 1}, "mean_difference": 0.0767, "mean_absolute_difference_as_percent_of_the_mean_size": 0.5, "mean_absolute_difference_in_changes_between_members_as_percent_of_their_mean_size": 1.1}}}, {"quantity": "the threshold at 0 K of dissociative attachment, with the electron on what remains, in eV", "methods_and_checks": ["A threshold is the least energy that an electron has to bring for the parts at rest, with no barrier or resonance calculated, and a negative one means that the step gives out energy. Single points in PySCF, in a triple-zeta basis with diffuse functions (quadruple zeta for CCSD(T)), on ωB97X-D3(BJ) structures, with a shared spin–orbit shift and, unless the value is vertical, zero-point energy. A member may never have been made. Each ion has the lowest form that any start reached. Other isomers weren't searched for, and may lie lower. Thresholds of attachment aren't checked against measurements."], "members": [{"member": "e⁻ + ZrH2F2 → ZrH2F⁻ + F (X = H)", "note": "The methods disagree on the spin of ZrH2F⁻: the singlet is lower in B2GP-PLYP-D3(BJ), by up to 0.04 eV. The relaxed ZrH2F⁻ is taken as the triplet in every method.", "ωB97M-V": 6.16, "PBE0-D3(BJ)": 5.95, "r²SCAN-D4": 6.07, "B2GP-PLYP-D3(BJ)": 6.24, "CCSD(T)": 6.23}, {"member": "e⁻ + ZrF2Cl2 → ZrFCl2⁻ + F (X = Cl)", "note": "The methods disagree on the spin of ZrFCl2⁻: the triplet is lower in r²SCAN-D4, by up to 0.02 eV. The relaxed ZrFCl2⁻ is taken as the singlet in every method.", "ωB97M-V": 5.24, "PBE0-D3(BJ)": 5.3, "r²SCAN-D4": 5.54, "B2GP-PLYP-D3(BJ)": 5.3, "CCSD(T)": 5.23}, {"member": "e⁻ + ZrF2(NMe2)2 → ZrF(NMe2)2⁻ + F (X = NMe2, dimethylamido)", "ωB97M-V": 6.46, "PBE0-D3(BJ)": 6.32, "r²SCAN-D4": 6.45, "B2GP-PLYP-D3(BJ)": 6.37}, {"member": "e⁻ + ZrF2(OH)2 → ZrF(OH)2⁻ + F (X = OH, hydroxo)", "ωB97M-V": 6.25, "PBE0-D3(BJ)": 6.14, "r²SCAN-D4": 6.31, "B2GP-PLYP-D3(BJ)": 6.19, "CCSD(T)": 6.12}], "agreement": {"margin": 0.05, "all methods": {"on_each_member's_sign": {"agree": 4, "disagree": 0}, "on_each_pair's_order": {"agree": 5, "disagree": 1}}, "PBE0-D3(BJ) against ωB97M-V": {"on_each_member's_sign": {"agree": 4, "disagree": 0}, "on_each_pair's_order": {"agree": 6, "disagree": 0}, "mean_difference": -0.1, "mean_absolute_difference_as_percent_of_the_mean_size": 2.2, "mean_absolute_difference_in_changes_between_members_as_percent_of_their_mean_size": 22.4}, "r²SCAN-D4 against ωB97M-V": {"on_each_member's_sign": {"agree": 4, "disagree": 0}, "on_each_pair's_order": {"agree": 6, "disagree": 0}, "mean_difference": 0.065, "mean_absolute_difference_as_percent_of_the_mean_size": 1.9, "mean_absolute_difference_in_changes_between_members_as_percent_of_their_mean_size": 33.1}, "B2GP-PLYP-D3(BJ) against ωB97M-V": {"on_each_member's_sign": {"agree": 4, "disagree": 0}, "on_each_pair's_order": {"agree": 5, "disagree": 0, "too_close_to_tell": 1}, "mean_difference": -0.0025, "mean_absolute_difference_as_percent_of_the_mean_size": 1.2, "mean_absolute_difference_in_changes_between_members_as_percent_of_their_mean_size": 16.8}, "CCSD(T) against ωB97M-V": {"on_each_member's_sign": {"agree": 3, "disagree": 0}, "on_each_pair's_order": {"agree": 2, "disagree": 1}, "mean_difference": -0.0233, "mean_absolute_difference_as_percent_of_the_mean_size": 1.2, "mean_absolute_difference_in_changes_between_members_as_percent_of_their_mean_size": 19.8}}}]}